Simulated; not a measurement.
{"formula": "CaAg2In", "space_group": "P6_3/mmc", "property": "plasma frequency and Fermi velocity", "method": {"name": "r²SCAN", "program": "The DFT code and BoltzTraP2 26.3.1", "known_error": "In our tests on 28 metals, its plasma frequencies missed the measured ones by 13% in the median and were mostly too high, most of all in the magnets Fe and FeSn, at 1.7 and 2.6 times the measured."}, "notes": ["BoltzTraP2 interpolated the bands from 240 irreducible k-points. The sums over the Fermi surface are at 300 K, without spin–orbit coupling. The plasma frequency is Drude's, unscreened. All electrons are taken to have one mean free path λ, which isn't calculated. Correlations that make electrons heavier are left out."], "values": {"plasma_frequency_eV": 5.6, "rms_fermi_velocity_1e5_m_per_s": 8.35, "resistivity_times_mean_free_path_1e-16_ohm_m2": 13.7, "lowest_plasma_frequency_eV": 4.86, "highest_plasma_frequency_eV": 5.94, "resistivity_times_mean_free_path_along_best_axis_1e-16_ohm_m2": 12.6, "resistivity_times_mean_free_path_along_worst_axis_1e-16_ohm_m2": 16.7}, "structure": {"cell": {"a": 4.795, "c": 9.124}, "sites": [["Ca", "2c", "1/3", "2/3", 0.25], ["Ag", "4f", "1/3", "2/3", 0.5868], ["In", "2a", 0, 0, 0]], "relaxed_in": "r²SCAN", "starting_structure": "a calculated one from the Alexandria database"}, "ground_state": {"method": "r²SCAN", "program": "dft", "energy_above_hull_meV_per_atom": 17, "magnetic_order": "none"}, "notes_on_the_results": {"notes": ["The plasma frequency is 5.94 eV in the ab plane and 4.86 along c, with a root mean square of 5.60. On their own k-mesh, these sums have 0.39 states per eV and atom at the Fermi level.", "The resistivity times λ is 12.6 × 10⁻¹⁶ Ω m² in the ab plane and 16.7 along c, with a harmonic mean of 13.7."]}, "run_times": {"this_property": ["r²SCAN single point with band energies, 2 runs (8 atoms, 320 k-points): 8 s (bands at 42 k-points) and 20 s (bands at 120 k-points) on 4 vCPUs (AMD EPYC).", "r²SCAN single point with band energies, 3 runs (8 atoms, 320 k-points): from 9 s (bands at 240 k-points) to 16 s (bands at 320 k-points) on 16 vCPUs (AMD EPYC), summing to 38 s.", "BoltzTraP2, band interpolation and Boltzmann transport, 3 runs (8 atoms, 7 bands): from 14 s (240 irreducible k-points) to 15 s (120 irreducible k-points) on 4 vCPUs (AMD EPYC), summing to 44 s.", "Together these used 15 vCPU-minutes."]}}